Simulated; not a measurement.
{"formula": "Ca2Fe6P5", "space_group": "I4/mmm", "property": "magnetocrystalline anisotropy and orbital moments", "method": {"name": "r²SCAN with spin–orbit coupling, in the projected form, by second variation, summed by tetrahedra, without the spins' canting", "program": "dft", "known_error": "On 20 ferromagnetic metals in our tests, given their measured structures and orders, it had the measured easy direction for 16 and the anisotropy constant within a factor of two for 10, but another order can reverse its sign. r²SCAN has no unique form for spins that can tilt. On 60 random magnets with small cells, in the DFT code but with smearing, older PAW data and coarser k-meshes, the spin–orbit part in its multicollinear form, which we trust less, differed from the projected form's by a median of 21%, and had the other sign for 6."}, "notes": ["In the calculated order, spins are parallel out to 2.64 Å, and opposed in half of the Fe1–Fe1 pairs at 2.67 Å and in half of the Fe2–Fe2 pairs at 2.67 Å. An element's sites are numbered as they come in the structure. The real crystal's pattern can be another.", "The anisotropy is for 0 K, and includes the dipolar energy. We haven't tested the orbital moments against measurements.", "The remaining notes are on the crystal's structure and ground state.", "r²SCAN puts the magnetic metals Cr, Fe and Co too low in energy beside many of their compounds, so one that has been made can seem unstable, most of all where that element is among its competing phases.", "In square sheets of Fe in tetrahedra, r²SCAN gives moments that are too large, and often a gap. Real crystals with such sheets are mostly metals, with smaller moments or, as in FeSe and LiFeAs, no magnetic order.", "r²SCAN can give a metal moments that are too large, or that the real one lacks, and can choose the wrong order."], "caution": "The crystal's structure or ground state is in some doubt; see the notes after the results.", "structure": {"cell": {"a": 3.776, "c": 28.038}, "sites": [["Ca", "4e", 0, 0, 0.1494], ["Fe", "4d", 0, 0.5, 0.25], ["Fe", "8g", 0, 0.5, 0.0472], ["P", "2a", 0, 0, 0], ["P", "4e", 0, 0, 0.2942], ["P", "4e", 0, 0, 0.4068]], "relaxed_in": "r²SCAN", "starting_structure": "a calculated one from the Open Quantum Materials Database"}, "values": {"anisotropy_constant_MJ_per_m3": 0.36, "anisotropy_energy_meV_per_magnetic_atom": 0.074, "easy_axis": "[110]", "hard_axis": "[1 −1 0]", "direction_is_clear_of_the_k_point_error": true, "orbital_moments_μB": {"spins along [110]": {"Fe1": 0.05, "Fe2": 0.06}, "spins along c": {"Fe1": 0.04, "Fe2": 0.052}}}, "ground_state": {"method": "r²SCAN", "program": "dft", "energy_above_hull_meV_per_atom": 44, "magnetic_order": "antiferromagnetic"}, "notes_on_the_results": {"notes": ["Spin–orbit coupling is added to the collinear state by second variation. In r²SCAN the spin moments within atomic spheres are Fe1 ±2.24, Fe2 ±2.37 μB.", "The easiest direction is [110]. Spins along c cost 0.074 meV per magnetic atom more, and along [1 −1 0], the hardest, 0.100. The barrier between the first two is K = 0.355 MJ/m³, to within about 0.030 from the k-points and how they are summed. The order has less symmetry than the crystal, and this is for the domain whose spins are reversed by the shortest step along [1 −1 1] and kept by that along [111].", "In meV per magnetic atom, the energy along c less that along [110] is made of +0.0379 from spin–orbit coupling in second variation with smearing, +0.0127 from removing the smearing and +0.0232 from the dipolar fields between the atoms (without a sample's shape). Half the change in each element's spin–orbit energy is Ca +0.0017, Fe +0.0290, P +0.0060. That splits what two elements cause together equally between them, and would add up to the first part if second order were exact.", "Orbital moments are means over a site's atoms, projected on orthogonalised (Löwdin) atomic orbitals, in second variation, and positive where parallel to the atom's spin.", "The dipolar part is summed over the spin density of the run without spin–orbit coupling. It leaves out each atom's field on itself, taking an atom to be all the points that lie nearest to it. With touching spheres as the atoms, it would be +0.022 meV per magnetic atom, in place of +0.023.", "In its projected form, r²SCAN sees the spin density only along the direction that is being tested, so a tilt of the spins away from that direction has no exchange field. Symmetry lets the spins cant when they lie along some of these directions. The projected form leaves out the energy of that canting, which can exceed the whole anisotropy, and reverse its sign.", "The finest k-mesh has 800 points. The directions' energies are summed on it by tetrahedra, which have no smearing but converge more slowly with the k-mesh. The density, the spin and orbital moments and the elements' shares have a Gaussian smearing of 0.1 eV. The PAW data and the cutoff, of 561 eV, are the defaults of the DFT code.", "The remaining notes are on the crystal's structure and ground state.", "In its magnetic order, a distortion strains the crystal by up to 2.1%, which is averaged out in the structure that is given."]}, "run_times": {"this_property": ["r²SCAN single point (26 atoms, 100 k-points, spin-polarised): 92 s on 8 vCPUs (Intel Xeon).", "NumPy and SciPy, dipolar sum over the spin density: 24 s on 8 vCPUs (Intel Xeon).", "r²SCAN single point with force-theorem magnetic anisotropy, continued from the converged state, 2 runs (26 atoms, 100 k-points, spin-polarised): 6.6 min and 21 min (800-point k-mesh for the non-self-consistent bands) on 8 vCPUs (Intel Xeon).", "Together these used 4.0 vCPU-hours."]}}